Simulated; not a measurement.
{"formula": "NiPdTe", "space_group": "Pnma", "property": "relaxed structure and formation energy", "method": {"name": "r²SCAN", "program": "our DFT code", "known_error": "On compounds other than oxides and halides in our tests, it missed measured formation enthalpies by 0.06 eV per atom and volumes by 1.6% on average. Its competing phases and elements may have used one too. Put on one zero, their energies agreed within 0.13 meV per atom in nine of ten, but about one magnetic run in fifty ended in another state."}, "notes": ["A learned potential took the relaxation's first steps, and DFT finished it. No distortion of lower symmetry was looked for, except any that an order of spins or orbitals brings, so the crystal may be unstable against one.", "The values with spin–orbit coupling rest on a further run, with no atom moved. All the others leave it out. In our tests on six compounds, our DFT code and VASP differed by 0.01 eV per atom on average in the coupling's effect on the formation energy.", "The hull is built from a list of measured and predicted phases of these elements, in the same method. Most of those were relaxed by a learned potential and then loosely by DFT, which in a few left the potential's cell as it was.", "In our tests the cohesive energies of 22 transition metals missed by 0.4 eV per atom on average, and a compound carries its elements' errors in proportion.", "The states at the Fermi level are averaged over about 0.1 eV.", "The formation energy is relative to ferromagnetic fcc Ni, fcc Pd (ferromagnetic in r²SCAN, unlike the real metal; the moments lower that metal by about 10 meV per Pd atom) and trigonal Te.", "Our list of phases has no other structure of this formula, so none was compared."], "values": {"formation_energy_eV_per_atom": -0.238, "energy_above_hull_meV_per_atom": 28, "cohesive_energy_eV_per_atom": 3.91, "band_gap_eV": 0.0, "states_at_fermi_level_per_eV_per_atom": 0.48, "unenhanced_sommerfeld_coefficient_mJ_per_K2_per_mol_of_atoms": 1.14, "density_g_per_cm3": 9.75, "volume_Å3_per_atom": 16.63, "magnetic_order": "none", "formation_energy_with_spin_orbit_eV_per_atom": -0.226, "band_gap_with_spin_orbit_eV": 0.0, "states_at_fermi_level_with_spin_orbit_per_eV_per_atom": 0.49, "dimensions_of_bonding": 3, "is_polar": false, "nearest_neighbours_Å": {"Ni–Te": 2.5, "Pd–Te": 2.67}, "neighbours": {"Ni": "4 Te (2 at 2.50, 1 at 2.54 and 1 at 2.61 Å), 2 Ni at 2.60 Å and 4 Pd (1 at 2.75, 1 at 2.78 and 2 at 2.84 Å) [NiTe₄ tetrahedron, angles 99 to 119°]", "Pd": "5 Te (1 at 2.67, 2 at 2.86 and 2 at 2.93 Å), 4 Ni (1 at 2.75, 1 at 2.78 and 2 at 2.84 Å) and 2 Pd at 3.06 Å", "Te": "4 Ni (2 at 2.50, 1 at 2.54 and 1 at 2.61 Å) and 5 Pd (1 at 2.67, 2 at 2.86 and 2 at 2.93 Å)"}, "lowest_mixture_of_other_formulas": [{"formula": "Pd3Te2", "space_group": "R32", "share_of_atoms": 0.556, "formation_energy_eV_per_atom": -0.398, "structure_is_from": "OQMD"}, {"formula": "Ni3Te2", "space_group": "R32", "share_of_atoms": 0.278, "formation_energy_eV_per_atom": -0.162, "structure_is_by_analogy": true}, {"formula": "Ni", "share_of_atoms": 0.167}], "energy_above_that_mixture_meV_per_atom": 28}, "structure": {"cell": {"a": 8.371, "b": 3.802, "c": 6.269}, "sites": [["Ni", "4c", 0.1058, 0.25, 0.011], ["Pd", "4c", 0.4145, 0.25, 0.8464], ["Te", "4c", 0.3441, 0.25, 0.2619]], "relaxed_in": "r²SCAN", "before_relaxation": {"source": "a calculated one from the Materials Project", "space_group": "Pnma", "cell": {"a": 8.375, "b": 3.797, "c": 6.277}, "sites": [["Ni", "4c", 0.1055, 0.25, 0.0107], ["Pd", "4c", 0.4144, 0.25, 0.8473], ["Te", "4c", 0.3435, 0.25, 0.262]]}}, "notes_on_the_results": {"notes": ["Through its 4 Te, Ni shares a face with 1 Pd, edges with 2 Ni and 3 Pd, and corners with 8 Ni (Ni–Te–Ni 99 to 175°) and 11 Pd. Through its 5 Te, Pd shares a face with 1 Ni, edges with 3 Ni and 6 Pd, and corners with 11 Ni and 8 Pd (Pd–Te–Pd 110 to 176°).", "The Ni₃Te₂ in the mixture lies 14 meV per atom below a measured form, which is in space group P2_1/m (COD 1533591).", "The relaxed crystal is itself among the listed phases, one from the Materials Project, and the Materials Project or the COD lists a sample in its space group.", "No lower state came from starting with parallel or opposed spins."]}, "run_times": {"relaxation_and_ground_state": ["Our DFT code, r²SCAN single point, 9 runs (12 atoms): from 14 s (168 k-points, light settings) to 40 s (168 k-points, spin-polarised, light settings) on 4 vCPUs (AMD EPYC), summing to 3.9 min.", "Our DFT code, r²SCAN single point, 3 runs (spin-polarised, light settings): from 14 s (12 atoms, 168 k-points) to 38 s (24 atoms, 96 k-points) on 16 vCPUs (AMD EPYC), summing to 76 s.", "Our DFT code, r²SCAN relaxation, 2 runs (12 atoms): 14 s (200 k-points, 6 steps) and 21 s (440 k-points, 5 steps) on 16 vCPUs (AMD EPYC).", "Our DFT code, r²SCAN single point with band energies (12 atoms, 240 k-points, bands at 219 k-points): 15 s on 16 vCPUs (AMD EPYC).", "Our DFT code, r²SCAN single point with density of states (12 atoms, 108 k-points, 864-point k-mesh for the density of states): 13 s on 16 vCPUs (AMD EPYC).", "Our DFT code, r²SCAN+SOC single point with density of states (12 atoms, 108 k-points, 864-point k-mesh for the density of states): 44 s on 16 vCPUs (AMD EPYC).", "Together these used 64 vCPU-minutes."]}}